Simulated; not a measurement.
{"formula": "BaEu6H2Si3B6O26", "space_group": "P6mm", "property": "electronic permittivity and Born charges", "method": {"name": "HSE06 perturbation theory, with the ions held, on the structure from r²SCAN, in its magnetic order", "program": "dft", "known_error": "In our tests of HSE06 on 15 magnetic insulators, beside four in which it gave no value or didn't finish, the electronic permittivity was typically 6% from the measured one, and no crystal's mean error was much over 10%, except in two compounds of Eu, whose values were 20 and 51% too high, but no tested crystal was molecular or hydrogen-bonded."}, "notes": ["The indices and the reflectance, at normal incidence, hold well below the gap and above the vibrations, and the polarisability is by Clausius and Mossotti's relation. A single permittivity is a mean over directions, and the single index and the reflectance follow from the mean electronic permittivity. The principal indices are listed lowest first, and the birefringence is their spread.", "Tensors have x along a and y in the plane of a and b, and a Born tensor is that of the atom at its site's listed position, with a row for each direction of the field. An element's sites are numbered in the structure's order.", "The remaining notes are on the crystal's structure and ground state.", "r²SCAN puts Eu's filled 4f levels too high, which narrows the gap of a compound of divalent Eu or closes it, and its volume can be 5% too small. It also binds trivalent Eu too weakly, by about 0.6 eV for each Eu atom beyond its usual error, in our test against measurement.", "Beside the open 4f shell of trivalent Ce, Eu or Yb, the gap in r²SCAN usually opens at the 4f levels, and was 4 to 8 times too narrow in our tests on five oxides.", "r²SCAN can choose the wrong magnetic order, or give one to a crystal that really has none."], "caution": "Some of these results are doubtful; see the notes after them.", "structure": {"cell": {"a": 10.789, "c": 4.747}, "sites": [["Ba", "1a", 0, 0, 0.0089], ["Eu", "6e", 0.2156, 0.7844, 0.0136], ["H", "2b", "1/3", "2/3", 0.4401], ["Si", "3c", 0.5, 0, 0.5693], ["B", "6d", 0.2501, 0, 0.4991], ["O", "2b", "1/3", "2/3", 0.2354], ["O", "6d", 0.2614, 0, 0.7959], ["O", "6d", 0.3797, 0, 0.3523], ["O", "6e", 0.1262, 0.8738, 0.378], ["O", "6e", 0.4281, 0.5719, 0.7596]], "relaxed_in": "r²SCAN", "starting_structure": "a measured one from the Crystallography Open Database"}, "values": {"electronic_permittivity": 3.3, "refractive_index": 1.82, "principal_refractive_indices": [1.787, 1.832, 1.832], "birefringence": 0.046, "reflectance_below_the_gap": 0.084, "electronic_polarisability_Å3_per_formula_unit": 49.6, "electronic_permittivity_tensor": [[3.36, 0, 0], [0, 3.36, 0], [0, 0, 3.19]], "born_charges_e": [{"site": "Ba", "mean": 2.83, "tensor": [[3.06, 0, 0], [0, 3.06, 0], [0, 0, 2.37]]}, {"site": "Eu", "mean": 3.88, "tensor": [[4.05, 0.01, -0.1], [0.01, 4.07, 0.06], [-0.19, 0.11, 3.52]]}, {"site": "H", "mean": 0.51, "tensor": [[0.43, 0, 0], [0, 0.43, 0], [0, 0, 0.65]]}, {"site": "Si", "mean": 3.36, "tensor": [[3.57, 0, 0], [0, 3.16, 0], [0, 0, 3.36]]}, {"site": "B", "mean": 2.52, "tensor": [[2.26, 0, 0.15], [0, 2.6, 0], [0.15, 0, 2.69]]}, {"site": "O1", "mean": -1.74, "tensor": [[-1.86, 0, 0], [0, -1.86, 0], [0, 0, -1.51]]}, {"site": "O2", "mean": -2.08, "tensor": [[-1.52, 0, -0.13], [0, -2.31, 0], [-0.15, 0, -2.4]]}, {"site": "O3", "mean": -1.99, "tensor": [[-2.4, 0, -0.17], [0, -1.58, 0], [-0.22, 0, -1.98]]}, {"site": "O4", "mean": -2.02, "tensor": [[-1.8, -0.58, 0.15], [-0.58, -2.47, -0.08], [0.16, -0.09, -1.79]]}, {"site": "O5", "mean": -2.06, "tensor": [[-2.08, -0.15, 0.55], [-0.15, -2.25, -0.32], [0.46, -0.27, -1.84]]}]}, "ground_state": {"method": "r²SCAN", "program": "dft", "energy_above_hull_meV_per_atom": 0, "magnetic_order": "ferromagnetic", "kind_of_order_is_decided_in_this_method": false}, "notes_on_the_results": {"notes": ["Where the gap without exact exchange is narrow or closed, as it is here, HSE06's electronic permittivity can be far off.", "The structure's stability wasn't tested in HSE06. In r²SCAN a vibration at Γ is imaginary, at 48i cm⁻¹.", "The remaining notes are on the crystal's structure and ground state.", "Its Eu has a moment of about 6 μB, which marks it as trivalent, or nearly so. The real trivalent ion has no moment in its ground state, since its orbital moment, which is left out here, cancels its spin. r²SCAN also puts its one empty majority-spin 4f level at or just above the Fermi level, which closes any real gap or makes it far too narrow.", "The magnetic order is undecided, since the lowest states are too close to rank with confidence.", "The gap depends on the order: in r²SCAN and on the same k-points, another state, with opposed spins and no net moment, has a gap that is 0.07 eV wider."]}, "run_times": {"this_property": ["HSE06 single point (44 atoms, 20 k-points, spin-polarised): 4.7 min on 16 vCPUs (Intel Xeon).", "HSE06 DFPT permittivity and Born charges with their ground state (44 atoms, 20 k-points, further k-points of its own for the field's response, spin-polarised): 20 min on 32 vCPUs (Intel Xeon).", "Together these used 12 vCPU-hours."]}}